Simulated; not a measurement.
{"formula": "Cr2AlC", "space_group": "P6_3/mmc", "property": "vacancy", "of": {"defect": "Al vacancy", "charge": 0}, "method": {"name": "r²SCAN supercell, relaxed in a fixed cell", "program": "dft", "known_error": "In 25 pure metals the vacancy's energy was 0.3 eV from the measured one on average and up to 1.1 eV off; no alloy or metallic compound was checked, and of magnetic compounds only two oxides, whose O vacancies were 0.3 and 0.9 eV too high."}, "notes": ["It is in an antiferromagnetic supercell of 96 atoms that repeats every 9.9 Å.", "In the compound the chemical potential of Al is at most its element's, and wherever it is lower, the vacancy costs less by as much.", "The remaining notes are on the crystal's structure and ground state.", "r²SCAN can give a metal moments that are too large, or that the real one lacks, and can choose the wrong order."], "caution": "The crystal's structure or ground state is in some doubt; see the notes after the results.", "structure": {"cell": {"a": 2.852, "c": 12.795}, "sites": [["Cr", "4f", "1/3", "2/3", 0.5857], ["Al", "2c", "1/3", "2/3", 0.25], ["C", "2a", 0, 0, 0]], "relaxed_in": "r²SCAN", "starting_structure": "a calculated one from the Materials Project"}, "values": {"formation_energy_with_its_atom_put_in_its_element_eV": 2.7, "the_same_with_no_atom_moved_eV": 2.86, "element_as": "fcc Al (space group Fm-3m)", "change_of_net_moment_muB": 0.8}, "ground_state": {"method": "r²SCAN", "program": "dft", "energy_above_hull_meV_per_atom": 0, "magnetic_order": "antiferromagnetic"}, "notes_on_the_results": {"notes": ["Relaxing moves the nearest atoms: 6 Cr by 0.03 Å outwards on average; 6 Al by 0.08 Å inwards on average.", "A learned potential (PET-OMat) gave DFT its first guess, and found no other low minimum by pushing the atoms around this vacancy.", "The remaining notes are on the crystal's structure and ground state.", "In its magnetic order, a distortion strains the crystal by up to 0.2% and shifts atoms by up to 0.04 Å, which is averaged out in the structure that is given."]}, "run_times": {"this_property": ["The learned potential PET-OMat, relaxations of a supercell with a vacancy (95 atoms, 1 defect position): 35 s on 16 vCPUs (Intel Xeon).", "r²SCAN relaxation in a fixed cell, 2 runs (16 k-points, spin-polarised, 5 steps): 10 min (95 atoms) and 14 min (96 atoms) on 16 vCPUs (AMD EPYC).", "r²SCAN single point, 2 runs (spin-polarised): 1.9 min (16 atoms, 864 k-points) and 4.9 min (95 atoms, 16 k-points) on 16 vCPUs.", "r²SCAN single point (16 atoms, 96 k-points, spin-polarised): 24 s on 4 vCPUs (AMD EPYC).", "r²SCAN single point (95 atoms, 144 k-points, spin-polarised): 14 min on 32 vCPUs (AMD EPYC).", "Together these used 16 vCPU-hours.", "Its runs, timed or not, include those on the perfect crystal, but not any shared ones behind its element's energy."]}}